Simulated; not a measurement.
{"formula": "CsH5P2O6", "space_group": "C2/c", "property": "electronic permittivity and Born charges", "method": {"name": "HSE06 perturbation theory, with the ions held, on the structure from r²SCAN", "program": "dft", "known_error": "In our tests of HSE06 on 19 crystals without moments, the electronic permittivity was typically 2% from the measured one, and at worst 35% too low, but no tested crystal was molecular or hydrogen-bonded."}, "notes": ["The indices and the reflectance, at normal incidence, hold well below the gap and above the vibrations, and the polarisability is by Clausius and Mossotti's relation. A single permittivity is a mean over directions, and the single index and the reflectance follow from the mean electronic permittivity. The principal indices are listed lowest first, and the birefringence is their spread.", "Tensors have x along a and y in the plane of a and b, and a Born tensor is that of the atom at its site's listed position, with a row for each direction of the field. An element's sites are numbered in the structure's order.", "The remaining notes are on the crystal's structure and ground state.", "The gap in r²SCAN is typically 20 to 30% too narrow, by our tests."], "caution": "Some of these results are doubtful; see the notes after them.", "values": {"electronic_permittivity": 2.23, "refractive_index": 1.49, "principal_refractive_indices": [1.474, 1.495, 1.513], "birefringence": 0.04, "reflectance_below_the_gap": 0.039, "electronic_polarisability_Å3_per_formula_unit": 13.0, "electronic_permittivity_tensor": [[2.25, 0, -0.03], [0, 2.17, 0], [-0.03, 0, 2.27]], "born_charges_e": [{"site": "Cs", "mean": 1.32, "tensor": [[1.36, 0, -0.08], [0, 1.3, 0], [-0.06, 0, 1.3]]}, {"site": "H1", "mean": 1.11, "tensor": [[1.28, 0, 1.53], [0, 0.3, 0], [0.93, 0, 1.74]]}, {"site": "H2", "mean": -0.23, "tensor": [[-0.21, -0.05, -0.02], [-0.02, -0.19, -0.07], [-0.03, -0.03, -0.28]]}, {"site": "H3", "mean": 0.84, "tensor": [[0.72, -0.4, -0.42], [-0.48, 0.78, 0.54], [-0.56, 0.62, 1.02]]}, {"site": "P", "mean": 2.73, "tensor": [[3.13, 0.18, -0.41], [-0.17, 2.62, -0.36], [-0.11, -0.63, 2.44]]}, {"site": "O1", "mean": -1.64, "tensor": [[-2.44, -0.02, -0.73], [0.1, -0.9, -0.01], [-0.54, 0.02, -1.57]]}, {"site": "O2", "mean": -1.38, "tensor": [[-1.06, 0.09, 0.2], [0.03, -1.85, -0.43], [0.2, -0.64, -1.23]]}, {"site": "O3", "mean": -1.55, "tensor": [[-1.47, -0.14, 0.65], [0, -1.25, 0.03], [0.62, 0.02, -1.91]]}]}, "structure": {"cell": {"a": 10.235, "b": 12.148, "c": 6.894, "beta": 119.06}, "sites": [["Cs", "4e", 0, 0.182, 0.25], ["H", "4e", 0, 0.9011, 0.25], ["H", "8f", 0.1396, 0.3449, 0.8696], ["H", "8f", 0.1879, 0.4325, 0.404], ["P", "8f", 0.2329, 0.4049, 0.0609], ["O", "8f", 0.1129, 0.0984, 0.9245], ["O", "8f", 0.1712, 0.4742, 0.518], ["O", "8f", 0.225, 0.3587, 0.2572]], "relaxed_in": "r²SCAN", "starting_structure": "a calculated one from the Materials Cloud three-dimensional crystals database, as copied in the data set Massive Atomic Diversity"}, "ground_state": {"method": "r²SCAN", "program": "dft", "energy_above_hull_meV_per_atom": 19, "magnetic_order": "none"}, "notes_on_the_results": {"notes": ["The structure's stability wasn't tested in HSE06. In r²SCAN a vibration at Γ is imaginary, at 417i cm⁻¹."]}, "run_times": {"this_property": ["HSE06 single point (28 atoms, 12 k-points): 18 s on 16 vCPUs (Intel Xeon).", "HSE06 DFPT permittivity and Born charges with their ground state (28 atoms, 12 k-points, further k-points of its own for the field's response): 64 s on 16 vCPUs (AMD EPYC).", "Together these used 22 vCPU-minutes."]}}